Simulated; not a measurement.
{"formula": "Sr2GdBiO6", "space_group": "P2_1/c", "property": "orbital make-up of the electronic states", "method": {"name": "r²SCAN, with Löwdin's projections of the states", "program": "our DFT code", "known_error": "In our tests on 61 crystals, our DFT code and VASP agreed within 0.05 eV on a centre and 1 point on a share nine times in ten, but another choice of orbitals often changes a share by 10 to 60% of itself, and typically moves a centre by 0.1 eV, or by 0.3 for an early metal's d and 0.7 for a metal's p."}, "notes": ["Our DFT code projects the states on free atoms' orbitals, made orthogonal by Löwdin's method, and our own script averages over energy, so counts and shares are approximate.", "A shell's centre is the mean energy of the middle 80% of its filled states, over all its element's atoms, and its marks are the means around their 10% and 90% points. Its count includes its share of the bonds, so a formally empty shell has one too.", "What a shell has below the lowest energy that is counted, as in the 2s bands of N, O and F, is left out, so its count can be short.", "r²SCAN puts Gd's filled 4f states about 3 eV too high, and its empty ones too low.", "Energies are from the valence-band top, and states are counted down to −12 eV, or −17 for Bi 6s. A shell may have gaps between its marks, so its centre is a mean and needn't be a level. Weight in a distant band can pull a mark far out, and the centre too.", "The shares of the highest filled and the lowest empty state are means over any states that are degenerate with them. Those within 0.3 eV can differ, since a flatter band nearby can outweigh that state.", "The rest of the states lies in shells that aren't named, such as most elements' outer s, or in no orbital, as between the atoms. Most metals' empty p shells aren't projected on, so their neighbours' counts and shares take in part of that weight.", "The empty d shell of Sr is projected on for the shares, and not for the counts.", "The d shells of Sr and Gd are wide enough to take in part of the neighbours' states, so their weight in the filled states can be too high.", "These states are calculated without spin–orbit coupling, which would split Bi 6p and Gd 4f.", "The remaining notes are on the crystal's structure and ground state.", "The gap in r²SCAN is typically 20 to 30% too narrow, by our tests.", "r²SCAN can choose the wrong magnetic order, or give one to a crystal that really has none."], "caution": "The crystal's structure or ground state is in some doubt; see the notes after the results.", "values": {"filled_shells": {"Gd 5d": {"electrons_per_atom": 1.3, "centre_eV": -2.11, "lower_mark_eV": -3.8, "upper_mark_eV": -1.0}, "Gd 4f": {"electrons_per_atom": 7.1, "centre_eV": -1.8, "lower_mark_eV": -2.1, "upper_mark_eV": -0.9}, "Bi 6s": {"electrons_per_atom": 1.0, "centre_eV": -8.19, "lower_mark_eV": -9.5, "upper_mark_eV": -8.1}, "Bi 6p": {"electrons_per_atom": 1.1, "centre_eV": -3.6, "lower_mark_eV": -3.9, "upper_mark_eV": -2.8}, "O 2p": {"electrons_per_atom": 5.1, "centre_eV": -1.46, "lower_mark_eV": -3.5, "upper_mark_eV": -0.4}}, "shares_within_0.3_eV_of_the_valence_band_top_percent": {"O 2p": 85, "Gd 4f": 11, "Sr 4d": 1, "the rest": 3}, "shares_within_0.3_eV_of_the_conduction_band_bottom_percent": {"O 2p": 44, "Bi 6s": 31, "Gd 5d": 14, "Sr 4d": 2, "Gd 4f": 1, "the rest": 9}, "shares_of_the_highest_filled_state_percent": {"O 2p": 81, "Gd 4f": 15, "Sr 4d": 1, "the rest": 3}, "shares_of_the_lowest_empty_state_percent": {"O 2p": 40, "Bi 6s": 32, "Gd 5d": 17, "Sr 4d": 3, "the rest": 8}}, "structure": {"cell": {"a": 5.918, "b": 6.054, "c": 10.292, "beta": 124.91}, "sites": [["Sr", "4e", 0.2618, 0.0451, 0.7499], ["Gd", "2a", 0, 0, 0], ["Bi", "2d", 0.5, 0, 0.5], ["O", "4e", 0.1653, 0.0348, 0.2606], ["O", "4e", 0.2637, 0.6969, 0.0489], ["O", "4e", 0.3596, 0.2155, 0.0526]], "relaxed_in": "r²SCAN", "starting_structure": "a calculated one from the Materials Project"}, "ground_state": {"method": "r²SCAN", "program": "our DFT code", "energy_above_hull_meV_per_atom": 0, "magnetic_order": "antiferromagnetic", "kind_of_order_is_decided_in_this_method": false}, "notes_on_the_results": {"notes": ["The remaining notes are on the crystal's structure and ground state.", "Learned potentials relaxed some other structures of this formula and put them higher, and DFT didn't calculate them, so one may still be lower.", "The magnetic order is undecided, since the lowest states are too close to rank with confidence.", "The gap depends on the order: in r²SCAN and on the same k-points, another state, with a net moment of 7.0 μB per formula unit, has a gap that is 0.12 eV narrower."]}, "run_times": {"this_property": ["Our DFT code, r²SCAN single point with density of states, 2 runs (20 atoms, 60 k-points, 630-point k-mesh for the density of states, spin-polarised): 4.3 to 4.7 min each on 16 vCPUs (Intel Xeon).", "Of these, the runs added for the analysis of the shells (methods run: r²SCAN) used 74 vCPU-minutes.", "Of these, the runs added for the analysis of the band edges (methods run: r²SCAN) used 70 vCPU-minutes.", "A calculation may also rest on runs that weren't added for it."]}}